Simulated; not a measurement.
{"formula": "Fe4Co3", "space_group": "R3m", "property": "magnetocrystalline anisotropy and orbital moments", "method": {"name": "r²SCAN with spin–orbit coupling, in the projected form, by second variation, summed by tetrahedra", "program": "dft", "known_error": "On 20 ferromagnetic metals in our tests, given their measured structures and orders, it had the measured easy direction for 16 and the anisotropy constant within a factor of two for 10, but another order can reverse its sign. r²SCAN has no unique form for spins that can tilt. On 60 random magnets with small cells, in the DFT code but with smearing, older PAW data and coarser k-meshes, the spin–orbit part in its multicollinear form, which we trust less, differed from the projected form's by a median of 21%, and had the other sign for 6. In the projected form, second variation came within 10% of self-consistent runs for 56 of the 58 of those that had both."}, "notes": ["The anisotropy is for 0 K, and includes the dipolar energy. We haven't tested the orbital moments against measurements.", "An element's sites are numbered as they come in the structure.", "The remaining notes are on the crystal's structure and ground state.", "r²SCAN puts the magnetic metals Cr, Fe and Co too low in energy beside many of their compounds, so one that has been made can seem unstable, most of all where that element is among its competing phases.", "r²SCAN can give a metal moments that are too large, or that the real one lacks, and can choose the wrong order."], "caution": "The crystal's structure or ground state is in some doubt; see the notes after the results.", "values": {"anisotropy_constant_MJ_per_m3": -0.065, "anisotropy_energy_meV_per_magnetic_atom": -0.0046, "easy_plane_at_right_angles_to": "c", "direction_is_clear_of_the_k_point_error": true, "field_that_turns_it_out_of_the_plane_T": 0.067, "spin_magnetisation_T": 2.43, "orbital_moments_μB": {"spins along c": {"Fe1": 0.05, "Fe2": 0.052, "Fe3": 0.051, "Fe4": 0.049, "Co1": 0.073, "Co2": 0.082, "Co3": 0.071}, "spins along a": {"Fe1": 0.05, "Fe2": 0.054, "Fe3": 0.052, "Fe4": 0.052, "Co1": 0.073, "Co2": 0.082, "Co3": 0.072}}}, "structure": {"cell": {"a": 4.007, "c": 17.184}, "sites": [["Fe", "3a", 0, 0, 0], ["Fe", "3a", 0, 0, 0.1435], ["Fe", "3a", 0, 0, 0.2867], ["Fe", "3a", 0, 0, 0.5714], ["Co", "3a", 0, 0, 0.4287], ["Co", "3a", 0, 0, 0.7142], ["Co", "3a", 0, 0, 0.8567]], "relaxed_in": "r²SCAN", "starting_structure": "a calculated one from the Alexandria database"}, "ground_state": {"method": "r²SCAN", "program": "dft", "energy_above_hull_meV_per_atom": 66, "magnetic_order": "ferromagnetic"}, "notes_on_the_results": {"notes": ["Spin–orbit coupling is added to the collinear state by second variation. In r²SCAN the spin moments within atomic spheres are Fe1 2.88, Fe2 2.93, Fe3 2.71, Fe4 2.96, Co1 2.01, Co2 2.06, Co3 1.97 μB. The magnetic atoms are taken to be those of Fe1, Fe2, Fe3, Fe4, Co1, Co2 and Co3.", "The spins lie in the plane at right angles to c. Along c they cost 0.0046 meV per magnetic atom more, so K = −0.065 MJ/m³, to within about 0.026 from the k-points and how they are summed.", "In meV per magnetic atom, the energy along a less that along c is made of −0.0052 from spin–orbit coupling in second variation with smearing, +0.0007 from removing the smearing and −0.0002 from the dipolar fields between the atoms (without a sample's shape). Half the change in each element's spin–orbit energy is Fe −0.0032, Co −0.0018. That splits what two elements cause together equally between them, and would add up to the first part if second order were exact.", "Orbital moments are means over a site's atoms, projected on orthogonalised (Löwdin) atomic orbitals, in second variation, and positive where parallel to the atom's spin.", "As a magnet it has no easy axis, and so no magnetic hardness.", "The dipolar part is summed over the spin density of the run without spin–orbit coupling. It leaves out each atom's field on itself, taking an atom to be all the points that lie nearest to it.", "In its projected form, r²SCAN sees the spin density only along the direction that is being tested, so a tilt of the spins away from that direction has no exchange field.", "The finest k-mesh has 13,500 points. The directions' energies are summed on it by tetrahedra, which have no smearing but converge more slowly with the k-mesh. The density, the spin and orbital moments and the elements' shares have a Gaussian smearing of 0.1 eV. The PAW data and the cutoff, of 561 eV, are the defaults of the DFT code.", "The remaining notes are on the crystal's structure and ground state.", "Another structure of this formula, one from Alexandria in space group I4/mmm, lies 59 meV per atom below the crystal."]}, "run_times": {"this_property": ["r²SCAN single point (7 atoms, 500 k-points, spin-polarised): 39 s on 4 vCPUs (Intel Xeon).", "NumPy and SciPy, dipolar sum over the spin density: 6 s on 4 vCPUs (Intel Xeon).", "r²SCAN single point with force-theorem magnetic anisotropy, continued from the converged state, 2 runs (7 atoms, 500 k-points, spin-polarised): 6.6 min (4,000-point k-mesh for the non-self-consistent bands) and 26 min (13,500-point k-mesh for the non-self-consistent bands) on 4 vCPUs (Intel Xeon).", "Together these used 2.2 vCPU-hours."]}}